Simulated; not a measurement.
{"formula": "Ba3Al2As4", "space_group": "Pnma", "property": "infrared spectrum", "method": {"name": "r²SCAN+rVV10, from the harmonic vibrations at Γ and the Born charges, with the response to a field in r²SCAN", "program": "dft", "known_error": "In our tests of r²SCAN on 200 measured infrared and Raman lines of 41 crystals, half of the frequencies were within 1.6% and nine in ten within 7%, soft ones worst, but no intensity was compared with a measurement."}, "notes": ["By symmetry, the optical modes are 15Ag + 12B1g + 15B2g + 12B3g, seen in Raman spectra alone; 14B1u + 11B2u + 14B3u, seen in infrared spectra alone; and 12Au, seen in neither.", "Only a few kinds of bond are examined in naming a mode's motion, so it may also stretch others.", "The lines are at their harmonic, transverse frequencies. Stability away from Γ wasn't calculated. Intensities are areas, averaged over directions and for a mole of the formula as it's written. A relative one has the largest as 100, and is null where symmetry forbids the line. Brackets give the direction of the field that is absorbed. Only the main shares of the kinetic energy are given.", "The remaining notes are on the crystal's structure and ground state.", "The gap in r²SCAN+rVV10 is typically 20 to 30% too narrow, by our tests."], "caution": "Some of these results are doubtful; see the notes after them.", "structure": {"cell": {"a": 7.441, "b": 11.796, "c": 11.88}, "sites": [["Ba", "4c", 0.0934, 0.25, 0.2384], ["Ba", "8d", 0.0807, 0.076, 0.8622], ["Al", "8d", 0.0593, 0.1256, 0.5374], ["As", "4c", 0.3148, 0.25, 0.4721], ["As", "4c", 0.4075, 0.25, 0.8258], ["As", "8d", 0.158, 0.559, 0.6136]], "relaxed_in": "r²SCAN+rVV10", "starting_structure": "a calculated one from the Materials Project"}, "values": {"infrared_active_lines": 39, "strongest_line_cm-1": 254, "its_intensity_km_per_mol": 458, "total_intensity_km_per_mol": 3085, "highest_polar_longitudinal_frequency_cm-1": 373, "lines": [{"frequency_cm-1": 42, "symmetry": "B1g", "relative_intensity": null, "raman_active": true, "kinetic_energy": "Ba 87%"}, {"frequency_cm-1": 45, "symmetry": "Ag", "relative_intensity": null, "raman_active": true, "kinetic_energy": "Ba 81%, As 17%"}, {"frequency_cm-1": 53, "symmetry": "B3g", "relative_intensity": null, "raman_active": true, "kinetic_energy": "Ba 86%"}, {"frequency_cm-1": 53, "symmetry": "Au", "relative_intensity": null, "raman_active": false, "kinetic_energy": "Ba 75%, As 24%"}, {"frequency_cm-1": 53, "symmetry": "B2u (∥ b)", "relative_intensity": 11, "raman_active": false, "kinetic_energy": "Ba 64%, As 32%"}, {"frequency_cm-1": 56, "symmetry": "Au", "relative_intensity": null, "raman_active": false, "kinetic_energy": "Ba 52%, As 40%"}, {"frequency_cm-1": 57, "symmetry": "Ag", "relative_intensity": null, "raman_active": true, "kinetic_energy": "Ba 86%"}, {"frequency_cm-1": 58, "symmetry": "B2g", "relative_intensity": null, "raman_active": true, "kinetic_energy": "Ba 67%, As 29%"}, {"frequency_cm-1": 59, "symmetry": "B3u (∥ a)", "relative_intensity": 1, "raman_active": false, "kinetic_energy": "Ba 93%"}, {"frequency_cm-1": 61, "symmetry": "Au", "relative_intensity": null, "raman_active": false, "kinetic_energy": "Ba 92%"}, {"frequency_cm-1": 62, "symmetry": "B3g", "relative_intensity": null, "raman_active": true, "kinetic_energy": "Ba 90%"}, {"frequency_cm-1": 63, "symmetry": "B1g", "relative_intensity": null, "raman_active": true, "kinetic_energy": "Ba 92%"}, {"frequency_cm-1": 63, "symmetry": "B1u (∥ c)", "relative_intensity": 2, "raman_active": false, "kinetic_energy": "Ba 72%, As 25%"}, {"frequency_cm-1": 65, "symmetry": "B2u (∥ b)", "relative_intensity": 0, "raman_active": false, "kinetic_energy": "Ba 92%"}, {"frequency_cm-1": 65, "symmetry": "B1u (∥ c)", "relative_intensity": 0, "raman_active": false, "kinetic_energy": "Ba 69%, As 24%"}, {"frequency_cm-1": 68, "symmetry": "B2g", "relative_intensity": null, "raman_active": true, "kinetic_energy": "Ba 80%, As 19%"}, {"frequency_cm-1": 69, "symmetry": "Au", "relative_intensity": null, "raman_active": false, "kinetic_energy": "Ba 58%, As 37%"}, {"frequency_cm-1": 71, "symmetry": "B3u (∥ a)", "relative_intensity": 1, "raman_active": false, "kinetic_energy": "Ba 80%"}, {"frequency_cm-1": 74, "symmetry": "Ag", "relative_intensity": null, "raman_active": true, "kinetic_energy": "Ba 78%, As 21%"}, {"frequency_cm-1": 75, "symmetry": "B3g", "relative_intensity": null, "raman_active": true, "kinetic_energy": "Ba 95%"}, {"frequency_cm-1": 77, "symmetry": "B3u (∥ a)", "relative_intensity": 12, "raman_active": false, "kinetic_energy": "Ba 87%"}, {"frequency_cm-1": 78, "symmetry": "B2u (∥ b)", "relative_intensity": 2, "raman_active": false, "kinetic_energy": "Ba 52%, As 36%"}, {"frequency_cm-1": 78, "symmetry": "B1g", "relative_intensity": null, "raman_active": true, "kinetic_energy": "Ba 74%, As 26%"}, {"frequency_cm-1": 78, "symmetry": "B2g", "relative_intensity": null, "raman_active": true, "kinetic_energy": "Ba 70%, As 27%"}, {"frequency_cm-1": 80, "symmetry": "B2u (∥ b)", "relative_intensity": 12, "raman_active": false, "kinetic_energy": "Ba 60%, As 37%"}, {"frequency_cm-1": 81, "symmetry": "Ag", "relative_intensity": null, "raman_active": true, "kinetic_energy": "Ba 86%"}, {"frequency_cm-1": 81, "symmetry": "B1u (∥ c)", "relative_intensity": 0, "raman_active": false, "kinetic_energy": "Ba 73%, As 24%"}, {"frequency_cm-1": 86, "symmetry": "Ag", "relative_intensity": null, "raman_active": true, "kinetic_energy": "Ba 62%, As 32%"}, {"frequency_cm-1": 87, "symmetry": "Au", "relative_intensity": null, "raman_active": false, "kinetic_energy": "Ba 77%, As 21%"}, {"frequency_cm-1": 90, "symmetry": "B2g", "relative_intensity": null, "raman_active": true, "kinetic_energy": "Ba 58%, As 40%"}, {"frequency_cm-1": 90, "symmetry": "B1g", "relative_intensity": null, "raman_active": true, "kinetic_energy": "Ba 90%"}, {"frequency_cm-1": 90, "symmetry": "B3g", "relative_intensity": null, "raman_active": true, "kinetic_energy": "Ba 88%"}, {"frequency_cm-1": 92, "symmetry": "B3u (∥ a)", "relative_intensity": 11, "raman_active": false, "kinetic_energy": "Ba 82%, As 17%"}, {"frequency_cm-1": 96, "symmetry": "Au", "relative_intensity": null, "raman_active": false, "kinetic_energy": "As 64%, Ba 31%"}, {"frequency_cm-1": 97, "symmetry": "B2u (∥ b)", "relative_intensity": 21, "raman_active": false, "kinetic_energy": "As 70%, Ba 24%"}, {"frequency_cm-1": 97, "symmetry": "B2g", "relative_intensity": null, "raman_active": true, "kinetic_energy": "Ba 70%, As 30%"}, {"frequency_cm-1": 97, "symmetry": "B1u (∥ c)", "relative_intensity": 5, "raman_active": false, "kinetic_energy": "As 55%, Ba 43%"}, {"frequency_cm-1": 99, "symmetry": "B3u (∥ a)", "relative_intensity": 23, "raman_active": false, "kinetic_energy": "As 66%, Ba 31%"}, {"frequency_cm-1": 99, "symmetry": "B3g", "relative_intensity": null, "raman_active": true, "kinetic_energy": "As 82%"}, {"frequency_cm-1": 100, "symmetry": "B1g", "relative_intensity": null, "raman_active": true, "kinetic_energy": "As 81%, Ba 17%"}, {"frequency_cm-1": 101, "symmetry": "Ag", "relative_intensity": null, "raman_active": true, "kinetic_energy": "As 67%, Ba 32%"}, {"frequency_cm-1": 102, "symmetry": "B1u (∥ c)", "relative_intensity": 31, "raman_active": false, "kinetic_energy": "Ba 60%, As 38%"}, {"frequency_cm-1": 104, "symmetry": "B1g", "relative_intensity": null, "raman_active": true, "kinetic_energy": "As 77%, Ba 15%"}, {"frequency_cm-1": 105, "symmetry": "B3u (∥ a)", "relative_intensity": 23, "raman_active": false, "kinetic_energy": "As 58%, Ba 31%"}, {"frequency_cm-1": 105, "symmetry": "B1u (∥ c)", "relative_intensity": 23, "raman_active": false, "kinetic_energy": "As 56%, Ba 36%"}, {"frequency_cm-1": 108, "symmetry": "B2g", "relative_intensity": null, "raman_active": true, "kinetic_energy": "As 57%, Ba 42%"}, {"frequency_cm-1": 109, "symmetry": "B3g", "relative_intensity": null, "raman_active": true, "kinetic_energy": "As 78%, Ba 16%"}, {"frequency_cm-1": 111, "symmetry": "Ag", "relative_intensity": null, "raman_active": true, "kinetic_energy": "As 73%, Ba 19%"}, {"frequency_cm-1": 114, "symmetry": "Au", "relative_intensity": null, "raman_active": false, "kinetic_energy": "As 74%, Al 15%"}, {"frequency_cm-1": 119, "symmetry": "B2g", "relative_intensity": null, "raman_active": true, "kinetic_energy": "As 59%, Ba 31%"}, {"frequency_cm-1": 120, "symmetry": "B2u (∥ b)", "relative_intensity": 2, "raman_active": false, "kinetic_energy": "As 54%, Ba 40%"}, {"frequency_cm-1": 121, "symmetry": "B3g", "relative_intensity": null, "raman_active": true, "kinetic_energy": "As 80%, Al 17%"}, {"frequency_cm-1": 122, "symmetry": "B1g", "relative_intensity": null, "raman_active": true, "kinetic_energy": "As 77%, Al 16%"}, {"frequency_cm-1": 127, "symmetry": "Ag", "relative_intensity": null, "raman_active": true, "kinetic_energy": "As 61%, Ba 30%"}, {"frequency_cm-1": 130, "symmetry": "B3u (∥ a)", "relative_intensity": 16, "raman_active": false, "kinetic_energy": "As 73%, Ba 23%"}, {"frequency_cm-1": 130, "symmetry": "B2g", "relative_intensity": null, "raman_active": true, "kinetic_energy": "As 69%, Ba 20%"}, {"frequency_cm-1": 134, "symmetry": "Ag", "relative_intensity": null, "raman_active": true, "kinetic_energy": "As 85%"}, {"frequency_cm-1": 135, "symmetry": "Au", "relative_intensity": null, "raman_active": false, "kinetic_energy": "As 90%"}, {"frequency_cm-1": 136, "symmetry": "B3g", "relative_intensity": null, "raman_active": true, "kinetic_energy": "As 81%"}, {"frequency_cm-1": 136, "symmetry": "B1u (∥ c)", "relative_intensity": 33, "raman_active": false, "kinetic_energy": "As 66%, Ba 28%"}, {"frequency_cm-1": 138, "symmetry": "B3u (∥ a)", "relative_intensity": 0, "raman_active": false, "kinetic_energy": "As 85%"}, {"frequency_cm-1": 139, "symmetry": "B2u (∥ b)", "relative_intensity": 4, "raman_active": false, "kinetic_energy": "As 86%"}, {"frequency_cm-1": 139, "symmetry": "B3u (∥ a)", "relative_intensity": 0, "raman_active": false, "kinetic_energy": "As 88%"}, {"frequency_cm-1": 141, "symmetry": "B1u (∥ c)", "relative_intensity": 0, "raman_active": false, "kinetic_energy": "As 76%, Ba 19%"}, {"frequency_cm-1": 143, "symmetry": "B1g", "relative_intensity": null, "raman_active": true, "kinetic_energy": "As 73%, Al 15%"}, {"frequency_cm-1": 143, "symmetry": "B1u (∥ c)", "relative_intensity": 0, "raman_active": false, "kinetic_energy": "As 81%, Ba 18%"}, {"frequency_cm-1": 145, "symmetry": "B3u (∥ a)", "relative_intensity": 5, "raman_active": false, "kinetic_energy": "As 93%"}, {"frequency_cm-1": 152, "symmetry": "B2g", "relative_intensity": null, "raman_active": true, "kinetic_energy": "As 73%, Ba 25%"}, {"frequency_cm-1": 154, "symmetry": "B2g", "relative_intensity": null, "raman_active": true, "kinetic_energy": "As 79%, Ba 19%"}, {"frequency_cm-1": 154, "symmetry": "Ag", "relative_intensity": null, "raman_active": true, "kinetic_energy": "As 92%"}, {"frequency_cm-1": 155, "symmetry": "B1u (∥ c)", "relative_intensity": 1, "raman_active": false, "kinetic_energy": "As 76%, Ba 22%"}, {"frequency_cm-1": 166, "symmetry": "Ag", "relative_intensity": null, "raman_active": true, "kinetic_energy": "As 86%"}, {"frequency_cm-1": 167, "symmetry": "B2g", "relative_intensity": null, "raman_active": true, "kinetic_energy": "As 81%"}, {"frequency_cm-1": 174, "symmetry": "Au", "relative_intensity": null, "raman_active": false, "kinetic_energy": "As 93%"}, {"frequency_cm-1": 179, "symmetry": "B2u (∥ b)", "relative_intensity": 1, "raman_active": false, "kinetic_energy": "As 90%"}, {"frequency_cm-1": 192, "symmetry": "B1u (∥ c)", "relative_intensity": 2, "raman_active": false, "kinetic_energy": "As 94%"}, {"frequency_cm-1": 192, "symmetry": "B3u (∥ a)", "relative_intensity": 0, "raman_active": false, "kinetic_energy": "As 96%"}, {"frequency_cm-1": 192, "symmetry": "B3g", "relative_intensity": null, "raman_active": true, "kinetic_energy": "As 93%"}, {"frequency_cm-1": 194, "symmetry": "B1g", "relative_intensity": null, "raman_active": true, "kinetic_energy": "As 88%"}, {"frequency_cm-1": 200, "symmetry": "Ag", "relative_intensity": null, "raman_active": true, "kinetic_energy": "As 95%"}, {"frequency_cm-1": 201, "symmetry": "B2g", "relative_intensity": null, "raman_active": true, "kinetic_energy": "As 93%"}, {"frequency_cm-1": 248, "symmetry": "B3g", "relative_intensity": null, "raman_active": true, "kinetic_energy": "Al 84%, As 16%", "motion": "stretches Al–As"}, {"frequency_cm-1": 252, "symmetry": "B1g", "relative_intensity": null, "raman_active": true, "kinetic_energy": "Al 82%, As 17%", "motion": "stretches Al–As"}, {"frequency_cm-1": 252, "symmetry": "Au", "relative_intensity": null, "raman_active": false, "kinetic_energy": "Al 86%", "motion": "stretches Al–As"}, {"frequency_cm-1": 254, "symmetry": "B2u (∥ b)", "relative_intensity": 100, "raman_active": false, "kinetic_energy": "Al 85%", "motion": "stretches Al–As"}, {"frequency_cm-1": 261, "symmetry": "B2g", "relative_intensity": null, "raman_active": true, "kinetic_energy": "Al 82%, As 17%", "motion": "stretches Al–As"}, {"frequency_cm-1": 261, "symmetry": "Ag", "relative_intensity": null, "raman_active": true, "kinetic_energy": "Al 82%, As 18%", "motion": "stretches Al–As"}, {"frequency_cm-1": 265, "symmetry": "B3g", "relative_intensity": null, "raman_active": true, "kinetic_energy": "Al 84%, As 16%", "motion": "stretches Al–As"}, {"frequency_cm-1": 266, "symmetry": "B1g", "relative_intensity": null, "raman_active": true, "kinetic_energy": "Al 83%, As 17%", "motion": "stretches Al–As"}, {"frequency_cm-1": 278, "symmetry": "B2u (∥ b)", "relative_intensity": 55, "raman_active": false, "kinetic_energy": "Al 84%, As 15%", "motion": "stretches Al–As"}, {"frequency_cm-1": 279, "symmetry": "Au", "relative_intensity": null, "raman_active": false, "kinetic_energy": "Al 84%, As 16%", "motion": "stretches Al–As"}, {"frequency_cm-1": 297, "symmetry": "B1u (∥ c)", "relative_intensity": 36, "raman_active": false, "kinetic_energy": "Al 83%, As 16%", "motion": "stretches Al–As"}, {"frequency_cm-1": 301, "symmetry": "B3u (∥ a)", "relative_intensity": 85, "raman_active": false, "kinetic_energy": "Al 83%, As 17%", "motion": "stretches Al–As"}, {"frequency_cm-1": 317, "symmetry": "Au", "relative_intensity": null, "raman_active": false, "kinetic_energy": "Al 80%, As 20%", "motion": "stretches Al–As"}, {"frequency_cm-1": 319, "symmetry": "B2u (∥ b)", "relative_intensity": 92, "raman_active": false, "kinetic_energy": "Al 81%, As 19%", "motion": "stretches Al–As"}, {"frequency_cm-1": 321, "symmetry": "Ag", "relative_intensity": null, "raman_active": true, "kinetic_energy": "Al 84%, As 16%", "motion": "stretches Al–As"}, {"frequency_cm-1": 324, "symmetry": "B2g", "relative_intensity": null, "raman_active": true, "kinetic_energy": "Al 83%, As 16%", "motion": "stretches Al–As"}, {"frequency_cm-1": 324, "symmetry": "B3g", "relative_intensity": null, "raman_active": true, "kinetic_energy": "Al 85%", "motion": "stretches Al–As"}, {"frequency_cm-1": 330, "symmetry": "B1g", "relative_intensity": null, "raman_active": true, "kinetic_energy": "Al 84%, As 16%", "motion": "stretches Al–As"}, {"frequency_cm-1": 330, "symmetry": "B1u (∥ c)", "relative_intensity": 52, "raman_active": false, "kinetic_energy": "Al 83%, As 16%", "motion": "stretches Al–As"}, {"frequency_cm-1": 340, "symmetry": "B3u (∥ a)", "relative_intensity": 8, "raman_active": false, "kinetic_energy": "Al 80%, As 20%", "motion": "stretches Al–As"}, {"frequency_cm-1": 361, "symmetry": "B1u (∥ c)", "relative_intensity": 0, "raman_active": false, "kinetic_energy": "Al 87%", "motion": "stretches Al–As"}, {"frequency_cm-1": 369, "symmetry": "B2g", "relative_intensity": null, "raman_active": true, "kinetic_energy": "Al 90%", "motion": "stretches Al–As"}, {"frequency_cm-1": 372, "symmetry": "B3u (∥ a)", "relative_intensity": 3, "raman_active": false, "kinetic_energy": "Al 86%", "motion": "stretches Al–As"}, {"frequency_cm-1": 375, "symmetry": "Ag", "relative_intensity": null, "raman_active": true, "kinetic_energy": "Al 89%", "motion": "stretches Al–As"}]}, "ground_state": {"method": "r²SCAN+rVV10", "program": "dft", "energy_above_hull_meV_per_atom": 0, "magnetic_order": "none"}, "notes_on_the_results": {"notes": ["The second strongest line, at 319 cm⁻¹, is 92% as strong as the strongest, so a small error could make them change places.", "The Born charges, as means over directions and each element's atoms, are 2.70 for Ba, 2.13 for Al and −3.09 for As. A line's dipole needn't follow from the mean Born charges, since their principal values run from 1.59 to 3.13 for Al and from −3.64 to −2.44 for As.", "The remaining notes are on the crystal's structure and ground state.", "An estimate puts this formula's other structure higher. It rests on a stored DFT result in the DFT code's r²SCAN, shifted by a fit to the scale of the DFT code's r²SCAN+rVV10. Only the shift depends on a structure that a learned potential relaxed."]}, "run_times": {"this_property": ["r²SCAN+rVV10 finite-difference Γ-point phonons with their ground state (36 atoms, 24 k-points): 11 min on 16 vCPUs (AMD EPYC).", "r²SCAN DFPT permittivity and Born charges with their ground state (36 atoms, 24 k-points, further k-points of its own for the field's response): 2.1 min on 16 vCPUs (AMD EPYC).", "Together these used 3.6 vCPU-hours."]}}